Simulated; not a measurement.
{"formula": "LaFeCoC2", "space_group": "I-4m2", "property": "Bader charges", "method": {"name": "r²SCAN, with Bader's analysis of the density", "program": "our DFT code", "known_error": "In our tests on over 100 crystals, our DFT code's and VASP's mean charges of an element differed by 0.01 e in the median, and by about 0.3 e at most, in perchlorates, where our DFT code's match a calculation with all the electrons."}, "notes": ["A Bader charge is not an oxidation state: in a salt it's usually smaller, and in an alloy it also counts how the atoms share the space.", "Our own script averages the atoms' charges, and gives any maximum of the density on a bond between two like atoms of a non-metal or metalloid to those atoms.", "Electrons between the atoms, as in an electride, count as an atom's unless the density has a maximum there.", "The remaining notes are on the crystal's structure and ground state.", "r²SCAN puts the magnetic metals Cr, Fe and Co too low in energy beside many of their compounds, so one that has been made can seem unstable, most of all where that element is among its competing phases."], "values": {"mean_charges_e": {"La": 1.51, "Fe": 0.58, "Co": 0.4, "C": -1.25}, "mean_basin_volumes_Å3": {"La": 19.6, "Fe": 9.1, "Co": 9.4, "C": 11.3}}, "structure": {"cell": {"a": 3.4, "c": 10.524}, "sites": [["La", "2a", 0, 0, 0], ["Fe", "2c", 0, 0.5, 0.25], ["Co", "2d", 0, 0.5, 0.75], ["C", "4e", 0, 0, 0.3362]], "relaxed_in": "r²SCAN", "starting_structure": "a calculated one from the Alexandria database"}, "ground_state": {"method": "r²SCAN", "program": "our DFT code", "energy_above_hull_meV_per_atom": 151, "magnetic_order": "none"}, "run_times": {"this_property": ["Our DFT code, r²SCAN single point with Bader charges (5 atoms, 1,600 k-points): 20 s on 4 vCPUs (AMD EPYC)."]}}